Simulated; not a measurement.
{"formula": "Sr2PdF6", "space_group": "Cmce", "property": "lattice thermal conductivity", "of": {"temperature_K": 600}, "method": {"name": "the phonons' Boltzmann equation with three-phonon, four-phonon and isotope scattering, and wave-like tunnelling between branches, on forces from r²SCAN", "program": "The DFT code, phono3py 4.13 and FourPhonon 1.3, with our own scripts for the force constants", "known_error": "In our tests near 300 K, some in PBEsol, crystals that were too anharmonic for this method or had imaginary modes came out at 0.3 to 4 times the measured value."}, "notes": ["The crystal is taken as perfectly ordered, and any mixing of its elements on one kind of site, as in a solid solution, would usually lower the conductivity, and greatly if their masses differ widely.", "An element's sites are numbered in the order in which the structure lists them.", "Wavevectors q are in the reciprocal axes of the conventional cell.", "The remaining notes are on the crystal's structure and ground state.", "In our tests on compounds of Rh, Ir, Pd, Pt or Au with oxygen or a halogen, the gap in r²SCAN was typically 30 to 50% narrower than HSE06's, which may itself be too wide."], "caution": "Some of these results are doubtful; see the notes after them.", "values": {"conductivity_W_per_m_K": null}, "structure": {"cell": {"a": 16.567, "b": 5.811, "c": 5.806}, "sites": [["Sr", "8d", 0.3362, 0, 0], ["Pd", "4a", 0, 0, 0], ["F", "8e", 0.25, 0.2417, 0.25], ["F", "16g", 0.0861, 0.1673, 0.8322]], "relaxed_in": "r²SCAN", "starting_structure": "a guess, made by putting other elements into another crystal's structure, and relaxing or resizing it with learned potentials"}, "ground_state": {"method": "r²SCAN", "program": "dft", "energy_above_hull_meV_per_atom": 1, "magnetic_order": "none"}, "notes_on_the_results": {"notes": ["The conductivity isn't settled, since in displacements as large as thermal motion's at 600 K the cubic forces are 30.2% of the harmonic ones, and we trust force constants of the lattice at rest only up to 30%. The fitted force constants give no imaginary phonon.", "Its phonons' widths are on average 8.9% of their frequencies, where we trust this perturbation theory only up to 8%. The solution itself came to 1.81 W/(m K), as a mean over directions. That and the figures below may be far off, and count as no values. In our tests, crystals that were too anharmonic mostly came out at 0.4 to 0.9 times their measured conductivities, but CuI at 4 times. The force constants were fitted to the forces in 78 randomly displaced supercells, with Born charges found by perturbation theory with r²SCAN.", "By direction, the solution came to 1.85 W/(m K) along a, 1.80 along b and 1.77 along c.", "The heat capacity is 2.58 MJ/(m³ K). In displacements as large as classical thermal motion's, the cubic forces are 30% of the harmonic ones. The strongest bonds set that figure, which says little of a loosely held atom. Over all the modes, most of which carry little heat, the phonons' widths are on average 8.9% of their frequencies. Four-phonon collisions make 19% of the scattering of those that carry the heat.", "Half of the heat is carried by phonons below 44 cm⁻¹, and nine tenths below 149, in a spectrum that reaches 567 and whose widest gap runs from 377 to 432. Half is carried by free paths of over 17 nm, in modes that hold 0.58% of the heat capacity. Half is carried by phonons that are faster than 2.3 km/s, and half by those that live longer than 6.4 ps. These medians follow whichever modes still carry the heat, so more scattering can raise them.", "By frequency, in steps of 25 cm⁻¹ from zero, the shares of the heat are 22, 38, 17, 5, 4, 4, 3, 1, 1 and 1%, with 4% above 250. By branch, counted from the lowest at each wavevector, the first 6 carry 30, 25, 21, 2, 1 and 1%, and the other 48 together 20%.", "These are the 8 modes with the largest shares of the heat on this mesh of 486 wavevectors, each with its number of equivalent wavevectors, its frequency, speed and lifetime, and their joint share: branch 3 at q = (1/3, 0, 0), ×2, 35 cm⁻¹, 5.1 km/s, 15 ps, 3.3%; branch 1 at q = (1/3, 0, 1/9), ×4, 23 cm⁻¹, 2.4 km/s, 37 ps, 3.1%; branch 1 at q = (1/3, 1/9, 0), ×4, 22 cm⁻¹, 2.4 km/s, 33 ps, 2.8%; branch 3 at q = (0, 0, 1/9), ×2, 29 cm⁻¹, 4.4 km/s, 17 ps, 2.6%; branch 3 at q = (0, 1/9, 0), ×2, 29 cm⁻¹, 4.4 km/s, 16 ps, 2.5%; branch 2 at q = (1/3, 1/9, 1/9), ×8, 28 cm⁻¹, 2.4 km/s, 16 ps, 2.5%; branch 1 at q = (1/3, 1/9, 1/9), ×8, 25 cm⁻¹, 2.3 km/s, 17 ps, 2.2%; branch 3 at q = (0, 1/9, 1/9), ×4, 42 cm⁻¹, 4.4 km/s, 8.2 ps, 2.2%. The modes nearest Γ also stand for the longer waves that the mesh misses, so their shares, and those of the lowest frequencies, depend on the mesh. The four-phonon rates are sampled at random, so the lifetime and share of a mode that is scattered mostly that way can be far off.", "It would be 23% higher without four-phonon scattering, the same with one isotope of each element, and the same by relaxation times, which treat every collision as resisting the flow. Tunnelling between modes gives 24% of it, or 0.44 W/(m K), which is left out of the shares of the heat above. Our own correction for the longest sound waves, which phono3py's mesh samples poorly, gives 11% of the conductivity. In grains of 100 nm, whose walls scatter every phonon, it is 1.51 W/(m K), or 83% as much. That includes 0.44 W/(m K) of tunnelling, which was calculated again with the walls' scattering added to the modes' widths. Of the heat in those grains, tunnelling aside, half is carried below 49 cm⁻¹ and nine tenths below 171, and the lowest three branches carry 70%. Tunnelling isn't calculated again for the mean values without four-phonon scattering and with one isotope of each element, but is held at 0.44 W/(m K).", "By the fitted force constants, the lowest optical mode at Γ is 78 cm⁻¹, with 80% of its kinetic energy on F (79% on F2) and 20% on Sr; and the lowest mode of the waves that double the cell, at the zone-boundary point q = (1, 0, 0), is 45 cm⁻¹, moving the atoms mostly along b, with 73% of its kinetic energy on Sr and 27% on F (16% on F1 and 11% on F2). A mode can be low because its atoms are heavy, so these shares needn't show which atom is held most loosely.", "At 600 K its phonons are strongly damped. Heat then also shifts their frequencies, which is left out, and can change the value by a third or more.", "A separate calculation of its harmonic spectrum, by frozen waves, found no imaginary mode at its own wavevectors."]}, "run_times": {"this_property": ["Drawing of randomly displaced supercells: 2 s on 4 vCPUs (AMD EPYC).", "r²SCAN single point, 12 runs: from 15 s (54 atoms, 4 k-points) to 26 s (72 atoms, 3 k-points) on 4 vCPUs (AMD EPYC), summing to 4.0 min.", "r²SCAN single point, 70 runs: from 7 s (54 atoms, 6 k-points) to 23 s (90 atoms, 6 k-points) on 16 vCPUs, summing to 16 min.", "r²SCAN DFPT permittivity and Born charges with their ground state (18 atoms, 75 k-points, further k-points of its own for the field's response): 16 s on 16 vCPUs (AMD EPYC).", "phono3py and FourPhonon, phonon Boltzmann transport with three-phonon scattering and randomly sampled four-phonon processes, after a fit of force constants to given forces (18 atoms, 486 three-phonon q-points): 7.0 min on 16 vCPUs (AMD EPYC).", "Together these used 6.5 vCPU-hours."]}}